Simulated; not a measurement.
{"formula": "La2CoRh3As4", "space_group": "P-4m2", "property": "relaxed structure and formation energy", "method": {"name": "r²SCAN", "program": "dft", "known_error": "On magnetic metals in our tests, it missed measured formation enthalpies by 0.08 eV per atom and volumes by 2% on average. Its competing phases and elements may have used any of our builds. Put on one zero, their energies agreed within 0.13 meV per atom in nine of ten, but about one magnetic run in fifty ended in another state."}, "notes": ["A learned potential took the relaxation's first steps, and DFT finished it. No distortion of lower symmetry was looked for, except any that an order of spins or orbitals brings, so the crystal may be unstable against one.", "The hull is built from a list of measured and predicted phases of these elements, in the same method. Most of those were relaxed by a learned potential and then loosely by DFT, which in a few left the potential's cell as it was.", "In our tests the cohesive energies of 22 transition metals missed by 0.4 eV per atom on average, and a compound carries its elements' errors in proportion.", "The states at the Fermi level are averaged over about 0.1 eV.", "A label such as Rh1 counts that element's sites, in the structure's order.", "Our list of phases has no other structure of this formula, so none was compared.", "r²SCAN puts the magnetic metals Cr, Fe and Co too low in energy beside many of their compounds, so one that has been made can seem unstable, most of all where that element is among its competing phases. In our tests, the formation energies of CoSb, Co₂P, Zr₂Co, HfCo₂, FeGe, FeSi and Cr₃Si lay about 0.1 to 0.2 eV per atom above measured ones, but those of Pt's alloys with Cr or Fe (CrPt₃, FePt, FePt₃ and Fe₃Pt) lay about as far below.", "r²SCAN can give a metal moments that are too large, or that the real one lacks, and can choose the wrong order."], "values": {"formation_energy_eV_per_atom": -0.979, "energy_above_hull_meV_per_atom": 33, "cohesive_energy_eV_per_atom": 5.02, "band_gap_eV": 0.0, "states_at_fermi_level_per_eV_per_atom": 0.42, "unenhanced_sommerfeld_coefficient_mJ_per_K2_per_mol_of_atoms": 0.99, "density_g_per_cm3": 8.52, "volume_Å3_per_atom": 18.43, "magnetic_order": "antiferromagnetic", "kind_of_order_is_decided_in_this_method": true, "net_moment_μB_per_formula_unit": 0.0, "dimensions_of_bonding": 3, "is_polar": false, "nearest_neighbours_Å": {"Rh–As": 2.45, "Co–As": 2.5, "La–As": 3.25}, "neighbours": {"La": "8 As (4 at 3.25 and 4 at 3.30 Å), 2 Co at 3.29 Å and 7 Rh (2 at 3.29, 4 at 3.33 and 1 at 3.57 Å) [1 more As at 3.72 Å]", "Co": "4 As at 2.50 Å, 4 Rh at 3.07 Å and 4 La at 3.29 Å [CoAs₄ tetrahedron, angles 104 to 120°]", "Rh1": "4 As at 2.50 Å, 4 Co at 3.07 Å and 4 La at 3.29 Å [RhAs₄ tetrahedron, angles 104 to 120°]", "Rh2": "5 As (4 at 2.45 and 1 at 2.50 Å) and 5 La (4 at 3.33 and 1 at 3.57 Å) [distorted RhAs₅ square pyramid]", "As1 and As2": "4 Rh at 2.45 Å and 4 La at 3.25 Å", "As3": "3 Rh at 2.50 Å, 2 Co at 2.50 Å and 4 La at 3.30 Å"}, "shortest_distances_of_other_pairs_Å": {"Rh–Rh": 3.83}, "lowest_mixture_of_other_formulas": [{"formula": "LaRh2As2", "space_group": "P4/nmm", "share_of_atoms": 0.667, "formation_energy_eV_per_atom": -1.066, "structure_is_from": "the Materials Project"}, {"formula": "LaAs", "space_group": "Fm-3m", "share_of_atoms": 0.133, "formation_energy_eV_per_atom": -1.838, "structure_is_from": "the Materials Project"}, {"formula": "RhAs2", "space_group": "P2_1/c", "share_of_atoms": 0.1, "formation_energy_eV_per_atom": -0.568, "structure_is_from": "the Materials Project"}, {"formula": "Co", "share_of_atoms": 0.1}], "energy_above_that_mixture_meV_per_atom": 33}, "structure": {"cell": {"a": 4.34, "c": 9.783}, "sites": [["La", "2g", 0, 0.5, 0.2521], ["Co", "1a", 0, 0, 0], ["Rh", "1b", 0.5, 0.5, 0], ["Rh", "2g", 0, 0.5, 0.6168], ["As", "1c", 0.5, 0.5, 0.5], ["As", "1d", 0, 0, 0.5], ["As", "2g", 0, 0.5, 0.8722]], "relaxed_in": "r²SCAN", "before_relaxation": {"source": "a calculated one from the Alexandria database", "space_group": "P-4m2", "cell": {"a": 4.335, "c": 9.906}, "sites": [["La", "2g", 0, 0.5, 0.2499], ["Co", "1a", 0, 0, 0], ["Rh", "1b", 0.5, 0.5, 0], ["Rh", "2g", 0, 0.5, 0.6218], ["As", "1c", 0.5, 0.5, 0.5], ["As", "1d", 0, 0, 0.5], ["As", "2g", 0, 0.5, 0.8729]]}}, "notes_on_the_results": {"notes": ["Through its 8 As, La shares faces with 4 La and 5 Rh, edges with 4 La, 2 Co and 2 Rh, and corners with 4 La, 4 Co and 8 Rh. Through its 4 As, Co shares edges with 4 La and 4 Rh, and corners with 8 La, 4 Co (Co–As–Co 120°) and 4 Rh. Through its 4 As, Rh1 shares edges with 4 La and 4 Co, and corners with 8 La and 8 Rh (Rh–As–Rh 120°). Through its 5 As, Rh2 shares faces with 5 La, edges with 4 Rh, and corners with 4 La, 2 Co and 6 Rh (Rh–As–Rh 120 to 124°).", "The formation energy is relative to double hcp La, ferromagnetic fcc Co (lower in r²SCAN than its usual form), fcc Rh and black As (not its usual form)."]}, "run_times": {"relaxation_and_ground_state": ["The learned potential PET-OMat, first guess at the structure, which DFT may not use (10 atoms): 12 s on 4 vCPUs (Intel Xeon).", "r²SCAN single point, 4 runs (10 atoms): from 16 s (64 k-points, spin-polarised) to 28 s (324 k-points, spin-polarised, light settings) on 4 vCPUs (AMD EPYC), summing to 87 s.", "r²SCAN single point, 12 runs (spin-polarised): from 15 s (10 atoms, 512 k-points) to 1.7 min (40 atoms, 128 k-points) on 16 vCPUs (AMD EPYC), summing to 8.4 min.", "r²SCAN relaxation, 4 runs (spin-polarised): from 23 s (10 atoms, 196 k-points, 5 steps) to 89 s (40 atoms, 49 k-points, 5 steps) on 16 vCPUs (AMD EPYC), summing to 3.6 min.", "r²SCAN single point with band energies (20 atoms, 256 k-points, bands at 65 k-points, spin-polarised): 80 s on 16 vCPUs (AMD EPYC).", "Together these used 3.7 vCPU-hours."]}}